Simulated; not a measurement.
{"formula": "Zr5Sn4", "space_group": "P6_3/mcm", "property": "pair of antisites", "of": {"defect": "Sn and Zr on each other's sites", "charge": 0}, "method": {"name": "r²SCAN supercell, relaxed in a fixed cell", "program": "dft", "known_error": "It wasn't checked against measurement; in our tests larger cells changed it by up to 0.52 eV, and may change it by more where the two atoms aren't neighbours or leave their sites."}, "notes": ["Two nearby atoms of unlike elements, from among Sn and Zr, were exchanged in a supercell of 54 atoms that repeats every 10.6 Å, and all atoms were relaxed in the fixed cell.", "An element's sites are numbered in the order in which the structure lists them.", "The values leave out spin–orbit coupling."], "caution": "The crystal's structure or ground state is in some doubt; see the notes after the results.", "values": {"energy_to_exchange_two_nearby_atoms_eV": 3.1}, "structure": {"cell": {"a": 8.825, "c": 5.957}, "sites": [["Zr", "4d", "1/3", "2/3", 0], ["Zr", "6g", 0.2796, 0, 0.25], ["Sn", "2b", 0, 0, 0], ["Sn", "6g", 0.6126, 0, 0.25]], "relaxed_in": "r²SCAN", "starting_structure": "a calculated one from the Materials Project"}, "ground_state": {"method": "r²SCAN", "program": "dft", "energy_above_hull_meV_per_atom": 0, "magnetic_order": "none"}, "notes_on_the_results": {"notes": ["The cheapest pair is Sn1–Zr2 (2.88 Å), whose exchange takes 3.10 eV.", "The mean distance to the atoms that were nearest to each site goes from 2.91 to 3.04 Å with Zr on Sn1's site (3 Sn and 5 Zr, which end at 2.83 to 3.37 Å) and from 3.01 to 3.08 Å with Sn on Zr2's site (1 Zr and 6 Sn, which end at 2.80 to 3.56 Å). Those atoms are each site's nearest before the swap, and needn't be so afterwards. The distances that shorten by 0.4 Å or more, to under 3.6 Å, are 1 Sn–Zr from 3.73 to 3.08 Å and 2 Sn–Zr from 3.73 to 3.33 Å. In all, 1 Sn and 1 Zr move by 0.6 to 0.8 Å.", "It has a moment of 0.91 μB.", "A learned potential (PET-OMat) gave DFT its first guesses, and found no other low minimum by pushing the atoms around this pair, leaving aside any in which it goes back. Also relaxed: Sn2–Zr1 (3.11 Å), 0.57 eV higher; Sn1–Zr1 (5.10 Å), 0.57 eV higher; Sn2–Zr2 (3.06 Å), 0.81 eV higher; Sn2–Zr2 (2.94 Å), 1.13 eV higher; Sn2–Zr2 (3.13 Å), 1.24 eV higher. That comparison is only on the relaxation's coarser k-points.", "The remaining notes are on the crystal's structure and ground state.", "Learned potentials relaxed some other structures of this formula and put them higher, and DFT didn't calculate them, so one may still be lower."]}, "run_times": {"this_property": ["The learned potential PET-OMat, relaxations of a supercell with an antisite pair (54 atoms, 6 defect positions): 31 s on 16 vCPUs (AMD EPYC).", "r²SCAN relaxation in a fixed cell, 8 runs (54 atoms, 3×3×3 k-mesh): from 70 s (4 steps) to 4.5 min (spin-polarised, 4 steps) on 16 vCPUs (AMD EPYC), summing to 19 min.", "r²SCAN single point, 12 runs: from 21 s (18 atoms, 384 k-points) to 5.1 min (54 atoms, 3×3×3 k-mesh, spin-polarised) on 16 vCPUs (AMD EPYC), summing to 43 min.", "r²SCAN single point (18 atoms, 81 k-points): 19 s on 4 vCPUs (AMD EPYC).", "r²SCAN single point (54 atoms, 128 k-points, spin-polarised): 6.0 min on 32 vCPUs (AMD EPYC).", "Together these used 20 vCPU-hours.", "Its runs, timed or not, include those on the perfect crystal."]}}